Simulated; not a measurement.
{"formula": "KNO3", "space_group": "Pnma", "property": "refractive index and optical absorption", "method": {"name": "r²SCAN by independent particles, moved to HSE06's gap, without excitons, local fields, phonons or spin–orbit coupling", "program": "dft", "known_error": "In our tests on 54 crystals with direct gaps over 1.2 eV, it missed the refractive index measured below the gap by 3% on average, while Abbe numbers were about a quarter too high, and absorption near the edge was often only half the measured."}, "notes": ["Local fields, which are strong in a molecule or a molecular ion, would lower the index most along its bonds, and can halve the birefringence.", "The nitrate ion also absorbs light near 4.1 eV, by an excitation within the ion, which a band gap leaves out (in water at 303 nm: Holliman et al., 2017, Sci. Rep. 7, 11105).", "The remaining notes are on the crystal's structure and ground state.", "The gap in r²SCAN is typically 20 to 30% too narrow, by our tests."], "structure": {"cell": {"a": 7.464, "b": 5.573, "c": 6.733}, "sites": [["K", "4c", 0.0149, 0.25, 0.1887], ["N", "4c", 0.153, 0.25, 0.6308], ["O", "4c", 0.0548, 0.25, 0.7807], ["O", "8d", 0.2011, 0.0554, 0.5531]], "relaxed_in": "r²SCAN", "starting_structure": "a calculated one from the Materials Project"}, "values": {"refractive_index_at_long_wavelengths": 1.57, "electronic_permittivity": 2.48, "refractive_index_at_589_nm": 1.59, "refractive_index_at_589_nm_by_polarisation": {"along a": 1.5, "along b": 1.68, "along c": 1.6}, "birefringence_at_long_wavelengths": 0.174, "birefringence_at_589_nm": 0.186, "abbe_number": 44, "onset_of_direct_absorption_at_1_per_μm_eV": 5.61, "onset_above_band_gap_eV": 0.14, "onset_of_direct_absorption_at_10_per_μm_eV": 6.79, "direct_absorption_at_589_nm_per_μm": 0, "efficiency_of_an_ideal_solar_cell_0.5_μm_thick_by_direct_absorption_percent": 0.0}, "measured": ["Measured: refractive index 1.335 (at 589 nm, lower of two listed indices).", "Measured: refractive index 1.44 (orthorhombic nitre, at 589 nm, mean refractive index).", "Measured: size of the birefringence 0.172 (niter, single crystal, at 589 nm).", "Measured: size of the birefringence 0.17 (orthorhombic nitre, at 589 nm)."], "ground_state": {"method": "r²SCAN", "program": "dft", "energy_above_hull_meV_per_atom": 0, "magnetic_order": "none"}, "notes_on_the_results": {"notes": ["Every transition is moved up by 1.51 eV, which makes the least direct gap 5.49 eV, as in HSE06. That is also its band gap, to within 0.02 eV.", "The transition across r²SCAN's least direct gap, at Γ, is forbidden or nearly so: its Kane energy 2|p|²/m is under 0.01 eV. The first transition at that point whose mean Kane energy is 1 eV or more lies 1.34 eV higher.", "Some polarisation reaches 1 per μm at 5.53 eV, and at 5.86 eV all of them do, a spread of 0.33 eV. By axis, it is first reached at 5.86 eV along a, 5.53 eV along b and 5.65 eV along c.", "Up to 12 eV, the mean ε₂, smoothed by 0.1 eV, has peaks of 0.20 at 5.8 eV and 8.8 at 7.2 eV.", "The onsets share the error of HSE06's gap. In our tests on crystals other than halides to which it gave 4 to 6 eV, HSE06 missed 14 measured band gaps by 0.4 eV on average, nearly always too narrow, and 28 edges of absorption by as much, either way."]}, "run_times": {"this_property": ["HSE06 single point with band energies (20 atoms, 24 k-points, bands at 7 k-points): 10 s on 16 vCPUs (AMD EPYC).", "r²SCAN single point with independent-particle optics (20 atoms, 72 k-points, 36-point k-mesh for the optics, 125 bands, k·p interpolation between the k-points): 20 s on 4 vCPUs (AMD EPYC).", "r²SCAN single point with independent-particle optics (20 atoms, 72 k-points, 1 k-point for the optics, 35 empty bands): 12 s on 4 vCPUs (AMD EPYC).", "Together these used 4.8 vCPU-minutes."]}}